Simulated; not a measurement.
{"formula": "BaTaF7", "space_group": "P2_1/c", "property": "spin–orbit splittings at the band edges", "method": {"name": "r²SCAN with spin–orbit coupling", "program": "dft", "known_error": "In our tests on 11 semiconductors with no atom heavier than tellurium, r²SCAN's split-off energies were typically 5% under the measured ones (in Carrier and Wei, arXiv:cond-mat/0403409), while its gaps are usually too narrow, and its spin splittings have had only one test against measurement (Sakano et al., arXiv:1205.3005)."}, "notes": ["The bands, and so the gap, were made self-consistent with spin–orbit coupling, with no atom moved.", "The crystal has an inversion, which with time reversal keeps every level twofold, so no band's spins are split.", "The remaining notes are on the crystal's structure and ground state.", "The gap of a halide in r²SCAN is typically 25 to 35% too narrow, by our tests.", "With spin–orbit coupling a gap in r²SCAN is usually too narrow, so it needn't be nearer the real one than the gap without."], "caution": "The crystal's structure or ground state is in some doubt; see the notes after the results.", "structure": {"cell": {"a": 4.891, "b": 9.844, "c": 12.999, "beta": 104.97}, "sites": [["Ba", "4e", 0.2462, 0.172, 0.4924], ["Ta", "4e", 0.354, 0.5106, 0.6815], ["F", "4e", 0.08, 0.6521, 0.667], ["F", "4e", 0.0847, 0.0938, 0.079], ["F", "4e", 0.2225, 0.0733, 0.2923], ["F", "4e", 0.2517, 0.5899, 0.0047], ["F", "4e", 0.3963, 0.6342, 0.325], ["F", "4e", 0.3725, 0.1002, 0.7076], ["F", "4e", 0.4921, 0.6076, 0.5781]], "relaxed_in": "r²SCAN", "starting_structure": "a calculated one from the Alexandria database"}, "values": {"r²SCAN_gap_without_the_coupling_eV": 5.35, "r²SCAN_gap_with_the_coupling_eV": 5.23, "valence_top_at": "Γ", "conduction_bottom_at": "Γ", "valence_spin_splitting_meV": 0, "valence_spin_splitting_coefficient_α_eV_Å": 0, "conduction_spin_splitting_meV": 0, "conduction_spin_splitting_coefficient_α_eV_Å": 0}, "ground_state": {"method": "r²SCAN", "program": "dft", "energy_above_hull_meV_per_atom": 63, "magnetic_order": "none"}, "notes_on_the_results": {"notes": ["Without the coupling, neither edge is a threefold level that lies clear of the other bands, so no split-off energy is given.", "The remaining notes are on the crystal's structure and ground state.", "The crystal's relaxation moved far from the starting structure.", "The crystal lies 63 meV per atom above another structure of this formula, one from the Materials Project in space group Pa-3.", "The ground state's band edges weren't searched for again with spin–orbit coupling, so its gap with that may be too wide."]}, "run_times": {"this_property": ["r²SCAN+SOC single point with band energies (36 atoms, 20 k-points, with a search for the band edges over many further k-points): 28 s on 16 vCPUs (AMD EPYC)."]}}